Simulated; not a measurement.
{"property": "binding energies and charge levels of a defect pair", "host": "zinc-blende InP", "formula": "InP", "space_group": "F-43m", "defect": "N on a site of P next to Sn on a site of In", "symbol": "N_P–Sn_In", "method": "The defects' values and the gaps are calculated by DFT, and not measured. The main ones are the hybrid HSE06's, with r²SCAN's beside them where those were obtained. The program is the DFT code, a plane-wave PAW code, at 420 eV, with one mean-value k-point in each supercell. In every functional the cell is held at r²SCAN's lattice, and the host's sites and the distances between them are r²SCAN's. At each charge r²SCAN relaxed many starts in the small cell (sites, bonds made or broken, spins and random moves), and the best of those in the main cell. HSE06 then relaxed the best few at the charges that might be stable, with further starts where a carrier might settle on one atom. In the main cell the lowest states' energies add r²SCAN's change from that k-point to a 2×2×2 mesh. Charged cells have Kumagai and Oba's correction (Phys. Rev. B 89, 195205), by our own code, with the static permittivity. Band edges are the perfect crystal's in the same functional, a hybrid's from a coarse mesh plus r²SCAN's change to a fine one, and they aren't shifted to the measured gap. As a check of the size, r²SCAN's lowest structures were relaxed again in the large cell. There is no spin–orbit coupling, dispersion term or vibrational energy. Each run's spin is collinear and fixed. Open shells with no net spin were tried only on dangling bonds in a covalent crystal, or where some moments had turned over by themselves. Holes on separate anions were mostly tried only with parallel spins, so their net spin is undecided.", "known_error": "Against 60 measured levels of pairs, most of them in Si and none a deep one in an oxide, this method's HSE06 missed by 0.09 eV on average and by at most 0.42, so close levels or spins may be in the wrong order, and 14 of the 60 came out metastable or at or beyond a band's edge. Against 18 measured binding energies HSE06 missed by 0.21 eV on average and by at most 0.74, nearly always binding too strongly. Other functionals' values weren't checked against measurements. Levels in wide-gap oxides and nitrides are probably less sure, since they move with the share of exact exchange. The large cell moved about 95% of r²SCAN's levels and bindings by 0.09 eV or less, though it tends to move a layered host's further. Searching 61 defects again, with three times the random moves, found a lower state in HSE06 for 5 of them, by 0.2 to 0.5 eV, and at 7 of 183 stable charges.", "definitions": "The two parts are nearest neighbours of their kinds of site, and an interstitial lies beside its partner or on an atom beside it. A binding energy is the separate parts' energy less the pair's, so it's positive where they attract. At a fixed charge the parts share it in the cheapest way that their counted states allow, which may leave a hole (h⁺) or an electron (e⁻) to the crystal. At a given Fermi level each has its own stable charge, and electrons come and go at that level. A neutral defect is the lowest of its neutral state and its charged ones with their carriers given to the crystal, at the band's edge or self-trapped. Each charge has the lowest sites, shape and spin that were found for it, so a level may join states on unlike sites. Levels are thermodynamic. Stable charges, structures and unlabelled values are HSE06's. A level at or just beyond an edge is of a localised state, and may lie inside the real gap, above all where HSE06's is too narrow. Another functional's values are for the same charges, from its own valence band, and may lie outside its own gap. They're left out where no such state was obtained in it, or its lowest isn't counted. A state isn't counted if a carrier has over 30% of its weight spread on the far half of the atoms, so shallow, hydrogen-like levels are missing, and such a donor or acceptor shows as charged across the gap. Nor is one in which the host breaks down at an extreme charge, by joining its anions with more holes than the parts bring or by further atoms leaving their sites, though most that have a milder charge's shape do count, as do most pairs with v_O at +2. Such states weren't searched in full. A state's energy is its cell's less the perfect cell's, with its electrons exchanged at the valence band's top and no reservoir for its atoms. Its nearest atoms are in Å from its middle. An atom's moment is the spin in its share of the cell, which can be a neighbour's dangling bond's. A small v is a vacancy.", "notes_with_values_in_HSE06_unless_they_name_another_method": [], "band_gap_eV": {"HSE06": 1.35, "r2SCAN": 1.03}, "binding_energies": {"at_fixed_charge": [{"reaction": "N_P(0) + Sn_In(+1) → N_P–Sn_In(+1)", "binding_eV": {"HSE06": -0.13, "r2SCAN": -0.12, "r2SCAN_in_the_large_cell": -0.12}}, {"reaction": "N_P(0) + Sn_In(+1) + e⁻ → N_P–Sn_In(0)", "binding_eV": {"HSE06": -0.07}}], "by_fermi_level_in_HSE06": [{"fermi_level": "the valence band's top", "reaction": "N_P(0) + Sn_In(+1) → N_P–Sn_In(+1)", "binding_eV": {"HSE06": -0.13}}, {"fermi_level": "mid-gap", "reaction": "N_P(0) + Sn_In(+1) → N_P–Sn_In(+1)", "binding_eV": {"HSE06": -0.13}}, {"fermi_level": "the conduction band's bottom", "reaction": "N_P(0) + Sn_In(+1) + e⁻ → N_P–Sn_In(0)", "binding_eV": {"HSE06": -0.07}}], "between_neutral_defects_in_HSE06": {"binding_eV": {"HSE06": -0.07}, "with_their_carriers_in_the_crystal": ["Sn_In(+1)"]}, "further_apart_in_r2SCAN": {"charge": 1, "about": "Some pairings beyond nearest neighbours, on the nearest pair's kinds of site, each relaxed once at its spin, with no search. A negative energy means that it's bound more strongly.", "pairings": [{"sites_apart_Å": 4.9, "energy_above_the_nearest_pair_eV": {"r2SCAN": -0.16}}]}}, "stable_charges_in_HSE06": [1, 0], "charge_transition_levels": [{"transition": "(+1/0)", "above_valence_band_eV": {"HSE06": 1.29, "r2SCAN": 1.0, "r2SCAN_in_the_large_cell": 0.99}, "below_conduction_band_in_HSE06_eV": 0.06}], "parts_alone": {"N_P": {"stable_charges_in_HSE06": [0], "charge_transition_levels": []}, "Sn_In": {"stable_charges_in_HSE06": [1], "charge_transition_levels": []}}, "states": [{"method": "HSE06, with r²SCAN's change to the finer mesh in its energy", "charge": 1, "stable_for_fermi_levels_eV": [0.0, 1.29], "net_spin_μB": 0, "structure": "One N lies on a 4-fold site of P, with 1 Sn at 2.17 Å and 3 In at 2.31 Å. One Sn lies on a 4-fold site of In, with 1 N at 2.17 Å and 3 P at 2.56 to 2.57 Å. Those two atoms are 2.17 Å apart.", "energy_eV": {"HSE06": -52.734}, "of_which_Kumagai_Oba_correction_eV": 0.069, "nearest_atoms": ["N -0.62 0.63 -0.63", "Sn 0.62 -0.63 0.63", "In 0.65 1.99 -1.99", "In -1.99 1.99 0.65", "In -1.99 -0.65 -1.99", "P 2.19 0.68 2.19", "P 2.19 -2.19 -0.68", "P -0.68 -2.19 2.19"]}, {"method": "HSE06, with r²SCAN's change to the finer mesh in its energy", "charge": 0, "stable_for_fermi_levels_eV": [1.29, 1.35], "net_spin_μB": 1, "structure": "One Sn lies 0.35 Å from a 4-fold site of In, with 1 N at 2.26 Å and 3 P at 2.62 Å. One N lies on a 4-fold site of P, with 3 In at 2.25 Å and 1 Sn at 2.26 Å. Those two atoms are 2.26 Å apart. Its largest moments, in μB, are 0.15 on Sn and 0.14 on N.", "energy_eV": {"HSE06": -51.44}, "of_which_Kumagai_Oba_correction_eV": 0, "nearest_atoms": ["Sn 0.66 0.65 -0.65", "N -0.66 -0.65 0.65", "In -1.95 0.66 1.94", "In -1.95 -1.95 -0.66", "In 0.66 -1.94 1.94", "P 2.28 -0.60 -2.28", "P 2.28 2.28 0.59", "P -0.60 2.27 -2.27"]}, {"method": "HSE06, with r²SCAN's change to the finer mesh in its energy", "charge": -1, "stable_for_fermi_levels_eV": null, "net_spin_μB": 0, "structure": "One N lies on a 4-fold site of P, with 3 In at 2.18 to 2.19 Å and 1 Sn at 2.43 Å. One Sn lies 0.42 Å from a 4-fold site of In, with 1 N at 2.43 Å and 3 P at 2.68 to 2.69 Å. Those two atoms are 2.43 Å apart.", "energy_eV": {"HSE06": -49.924}, "of_which_Kumagai_Oba_correction_eV": 0.096}], "search": {"charges_tried": [-3, -2, -1, 0, 1, 2, 3], "r2SCAN_relaxations_in_the_small_cell": 323, "r2SCAN_relaxations_in_the_main_cell": 26, "HSE06_relaxations": 5}, "host_crystal": {"lattice": "relaxed in r²SCAN", "primitive_cell_Å": ["2.9536 -2.9536 0.0000", "-2.9536 0.0000 -2.9536", "2.9536 2.9536 0.0000"], "atoms_Å": ["In 0.0000 0.0000 0.0000", "P 1.4768 -1.4768 -1.4768"], "static_permittivity_in_r2SCAN_xx_yy_zz": [12.7, 12.7, 12.7], "supercells": {"small": {"atoms": 64, "nearest_image_Å": 11.8}, "main": {"atoms": 216, "nearest_image_Å": 17.7, "matrix": [[-3, -6, -3], [-3, 0, 3], [-3, 0, -3]], "k_point": [0.23, -0.23, -0.25]}, "large": {"atoms": 512, "nearest_image_Å": 23.6}}}, "run_times": ["search of many r²SCAN relaxations, four at a time, in the small cell, 10 runs (64 atoms): 957 to 2,286 s each on 16 vCPUs (AMD EPYC).", "r²SCAN relaxation, in the main cell, 28 runs: 4 to 16 s each on one H100.", "HSE06 band edges, in the primitive cell (2 atoms): 10 s on 32 vCPUs (AMD EPYC).", "r²SCAN band edges, in the primitive cell, 2 runs (2 atoms): 5 to 24 s each on 32 vCPUs (AMD EPYC).", "HSE06 relaxation, in the main cell, 6 runs: 12 to 35 s each on one H100.", "r²SCAN single point, in the main cell on 2×2×2 k-points, 16 runs: 8 to 16 s each on one H100.", "r²SCAN single point, in the main cell, 3 runs: 4 to 7 s each on one H100.", "r²SCAN relaxation, in the large cell, 4 runs: 12 to 29 s each on one H100."]}